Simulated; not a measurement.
{"formula": "InSb", "space_group": "F-43m", "property": "the elastic constants, and the bulk, shear and Young's moduli, in HSE06+D3", "method": {"name": "small strains in HSE06, starting from the crystal as relaxed in HSE06+D3", "program": "dft", "run_in": "HSE06+D3", "as_run": ["The DFT code strained the relaxed crystal in HSE06+D3. Its stresses are corrected for a coarse k-mesh by runs of r²SCAN+rVV10."], "in_general": "The crystal is relaxed in HSE06, with D3 dispersion if its ground state is in HSE06+D3 or has layers, chains or molecules, and strained slightly along each independent direction, in its magnetic order. Each cell's atoms are relaxed on a coarse k-mesh, and r²SCAN's change of stress on a fine one corrects for that, except in magnetic, correlated or nearly gapless insulators. The moduli are Hill's means at 0 K. The DFT code relaxes the crystal and each strained cell's atoms, and gives the stresses. Our own scripts combine them and fit the constants."}, "notes": ["The DFT code strained the relaxed crystal in HSE06+D3. Its stresses are corrected for a coarse k-mesh by runs of r²SCAN+rVV10."], "values": {"bulk_modulus_in_HSE06+D3_in_GPa": 51, "shear_modulus_in_HSE06+D3_in_GPa": 25, "Young's_modulus_in_HSE06+D3_in_GPa": 64}, "structure": {"cell": {"a": 6.446}, "sites": [["In", "4a", 0, 0, 0], ["Sb", "4c", 0.25, 0.25, 0.25]], "relaxed_in": "HSE06+D3", "starting_structure": "a measured one from the Crystallography Open Database"}, "notes_on_the_results": {"notes": ["Elastic constants in GPa (atoms relaxed under strains of about 1%): C₁₁ = 71.8, C₁₂ = 40.0, C₄₄ = 33.6.", "A polycrystal, by Hill's mean: bulk modulus 50.6 GPa, shear modulus 24.9 GPa, Young's modulus 64.1 GPa, Poisson's ratio 0.29.", "Held at the hybrid's lattice and not its own, and with its atoms relaxed, r²SCAN+rVV10 gives a bulk modulus of 54.1 GPa and a shear modulus of 22.6 GPa."]}, "run_times": {"this_calculation": ["r²SCAN+rVV10 relaxation in a fixed cell for the elastic constants (2 atoms, 18×18×18 k-mesh, 1 step): 11 s on 4 vCPUs (Intel Xeon).", "r²SCAN+rVV10 relaxation in a fixed cell for the elastic constants, 2 runs (2 atoms, 18×18×18 k-mesh, 3 steps): 39 to 86 s each on 16 vCPUs (Intel Xeon).", "HSE06+D3 relaxation in a fixed cell for the elastic constants, 2 runs (2 atoms, 5×5×5 k-mesh, 3 steps): 25 to 60 s each on 16 vCPUs (Intel Xeon).", "r²SCAN+rVV10 single point for the elastic constants, 4 runs (2 atoms): from 4 s (5×5×5 k-mesh) to 45 s (18×18×18 k-mesh) on 4 vCPUs (Intel Xeon), summing to 86 s.", "Together these used 62 vCPU-minutes."]}}